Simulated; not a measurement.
{"formula": "Sc4ZrAl", "space_group": "Cmmm", "property": "a calculation that gave no result", "of": {"calculation": "the spins' linear response", "settings": {"transition": "Néel", "functional": "r2SCAN"}}, "method": {"name": "the spins' linear response, for the crystal as relaxed in r²SCAN", "program": "dft"}, "caution": "The crystal's structure or ground state is in some doubt; see the notes after the results.", "structure": {"cell": {"a": 4.432, "b": 13.926, "c": 4.378}, "sites": [["Sc", "4i", 0, 0.3386, 0], ["Sc", "4j", 0, 0.1549, 0.5], ["Zr", "2a", 0, 0, 0], ["Al", "2c", 0.5, 0, 0.5]], "relaxed_in": "r²SCAN", "starting_structure": "a calculated one from the Alexandria database"}, "ground_state": {"method": "r²SCAN", "program": "dft", "energy_above_hull_meV_per_atom": 67, "magnetic_order": "antiferromagnetic"}, "notes_on_the_results": {"notes": ["The calculation in r²SCAN gave no ordering temperature. The response couldn't be completed, as happens where a moment dies on the finer mesh or the state is unstable, so there are no values.", "The remaining notes are on the crystal's structure and ground state.", "Only some starts reach its moments, and DFT often gives such a metal moments that the real one lacks, so this one's may not be real."]}, "run_times": {"this_calculation": ["r²SCAN single point (12 atoms, 48 k-points, spin-polarised, light settings): 18 s on 4 vCPUs (Intel Xeon).", "r²SCAN single point with exchange couplings, stopped by an error (12 atoms, 480 k-points, spin-polarised): 14 min on 16 vCPUs (Intel Xeon).", "Together these used 3.7 vCPU-hours."]}}